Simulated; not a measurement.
{"formula": "Ba3Pd4Zn7", "space_group": "C2/m", "property": "electric field gradients and quadrupole couplings", "method": {"name": "r²SCAN", "program": "our DFT code", "known_error": "In our tests on 74 crystals, 83 quadrupole couplings of various elements lay typically 10% from the measured ones, and within 25% four times in five, though small ones can be far off."}, "notes": ["The gradients are for atoms at rest. Vzz is the tensor's principal value of largest size. A coupling is the size of eQVzz/h, for the isotope's tabulated quadrupole moment Q (Stone, IAEA, INDC(NDS)-0833, 2021). A site's number counts its element's sites in the structure's order."], "caution": "Some of these results are doubtful; see the notes after them.", "values": {"sites": {"Ba1": {"Vzz_1e21_V_per_m2": -15.1, "asymmetry": 0.55, "isotope": "137Ba", "quadrupole_coupling_size_MHz": 86.1, "highest_NQR_line_MHz": 45.2}, "Ba2": {"Vzz_1e21_V_per_m2": 12.3, "asymmetry": 0.65, "isotope": "137Ba", "quadrupole_coupling_size_MHz": 70.0, "highest_NQR_line_MHz": 37.4}, "Pd1": {"Vzz_1e21_V_per_m2": 7.62, "asymmetry": 0.0, "isotope": "105Pd", "quadrupole_coupling_size_MHz": 122, "highest_NQR_line_MHz": 36.5}, "Pd2": {"Vzz_1e21_V_per_m2": 11.2, "asymmetry": 0.26, "isotope": "105Pd", "quadrupole_coupling_size_MHz": 179, "highest_NQR_line_MHz": 53.1}, "Zn1": {"Vzz_1e21_V_per_m2": -7.84, "asymmetry": 0.59, "Vzz_axis": "at 13° to its shortest bond (to Pd)", "isotope": "67Zn", "quadrupole_coupling_size_MHz": 23.1, "highest_NQR_line_MHz": 6.55}, "Zn2": {"Vzz_1e21_V_per_m2": 6.5, "asymmetry": 0.14, "Vzz_axis": "at 77° to its shortest bond (to Pd)", "isotope": "67Zn", "quadrupole_coupling_size_MHz": 19.2, "highest_NQR_line_MHz": 5.73}, "Zn3": {"Vzz_1e21_V_per_m2": 8.94, "asymmetry": 0.22, "Vzz_axis": "at 83° to its shortest bond (to Zn)", "isotope": "67Zn", "quadrupole_coupling_size_MHz": 26.4, "highest_NQR_line_MHz": 7.84}, "Zn4": {"Vzz_1e21_V_per_m2": 8.52, "asymmetry": 0.24, "Vzz_axis": "at 88° to its shortest bond (to Pd)", "isotope": "67Zn", "quadrupole_coupling_size_MHz": 25.1, "highest_NQR_line_MHz": 7.45}}}, "structure": {"cell": {"a": 16.588, "b": 4.442, "c": 10.756, "beta": 128.94}, "sites": [["Ba", "2a", 0, 0, 0], ["Ba", "4i", 0.2968, 0, 0.307], ["Pd", "4i", 0.1023, 0, 0.8072], ["Pd", "4i", 0.3121, 0, 0.6131], ["Zn", "2c", 0, 0, 0.5], ["Zn", "4i", 0.1083, 0, 0.3869], ["Zn", "4i", 0.3039, 0, 0.0133], ["Zn", "4i", 0.4966, 0, 0.2625]], "relaxed_in": "r²SCAN", "starting_structure": "a calculated one from the Alexandria database"}, "ground_state": {"method": "r²SCAN", "program": "our DFT code", "energy_above_hull_meV_per_atom": 46, "magnetic_order": "none"}, "notes_on_the_results": {"notes": ["The gradient at Pd1 and Pd2 is what is left of large parts that cancel. In our repeats of gradients over 0.3 × 10²¹ V/m² that passed our other checks, our DFT code's and VASP's sizes differed by over a quarter at 3 of 36 sites of Pd and 12 of 55 of Pt.", "At Ba1, Ba2, Pd1 and Pd2, a coarser mesh of k-points may change the gradient by up to a quarter, or by 0.04 × 10²¹ V/m² where it is small."]}, "run_times": {"this_property": ["Our DFT code, r²SCAN single point with electric field gradients, 2 runs (14 atoms): 21 s (288 k-points) and 43 s (648 k-points) on 16 vCPUs."]}}